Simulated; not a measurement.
{"material": "amorphous Bi₅₇Ta₂₁Hf₁₃Zn₉ oxide", "family": "optical oxide films and glasses", "design": {"base": "Bi", "second": "Ta", "second_percent": 21, "third": "Zn", "third_percent": 9, "fourth": "Hf", "fourth_percent": 13}, "nominal_atomic_percent": {"Bi": 20.88, "Hf": 4.76, "O": 63.37, "Ta": 7.69, "Zn": 3.3}, "method": "One cell of this glass, which learned potentials quenched from the melt and DFT then relaxed. One cell's values scatter about the glass's. Springs kept the hot anions from pairing. So fast a quench leaves more disorder than a real glass has, and the composition may really crystallise or unmix. VASP then calculated the cells in r²SCAN+rVV10 at one k-point, without spin. A cell counts as relaxed if no force is over 0.15 eV/Å. A learned potential proposes how the ions follow a strain or a field, and directions in which it slides are pinned. That can leave one cell's modulus a fifth too high. The moduli are Voigt's averages, an upper bound. Neighbours are counted within 1.32 times the cation's usual distance to its three nearest anions, and their means are over the cations. The mean bond length averages each kind of bond's median. The formation energy is from the elements' crystals and molecules, whose runs had their own cutoff and k-meshes, with no correction. The electrons' responses are plain r²SCAN's. ε∞ and the Born charges are from our DFT code, by perturbation theory on a 3×3×3 mesh, and the ions' part of κ from its r²SCAN+rVV10 forces at one k-point. For the charges and the ions' part, our DFT code first relaxed each cell's atoms and volume again, in r²SCAN+rVV10. ε∞, the other values and any relaxed structure shown are of the cells as VASP had relaxed them. The spectrum is VASP's, of independent electrons on a 2×2×2 mesh, with the empty bands raised by HSE06's shift. Tauc's line is fitted where α is 30,000 to 200,000 per cm, and no gap is given where it ends well below the cells' lowest transitions. The index is at 633 nm, from our DFT code's ε∞, with that spectrum's dispersion.", "check_against_measurements": {"summary": "Against measurements on dense films and bulk glasses of oxides and oxynitrides, this method's mean error, and its root-mean-square error in a change, were: density 1% low and 5% (45 cases); Young's modulus 18% low and 21% (29 cases); index 1% high and 3% (34 cases); dielectric constant κ 3% low and 37% (76 cases); Tauc gap 13% low and 23% (31 cases, and 1 with no value). Over amorphous materials of all sorts, they were 1% high and 2% for 50 bond lengths, and 1% high and 13% for 53 coordination numbers. No formation energy or thermal conductivity was compared. Those cases had ε∞, the Born charges and the forces from VASP, so the index and κ with our DFT code's haven't been compared with measurements.", "properties": {"density": {"bar": "met", "least_change_taken_as_resolved": "12%"}, "Young's modulus": {"bar": "missed, with an error in a change of 21% (23% among films), against a bar of 11% and 64% for predicting no change", "least_change_taken_as_resolved": "26%"}, "refractive index": {"bar": "missed, with an error in a change of 4.1% among films, against a bar of 3.5% and 19% for predicting no change", "least_change_taken_as_resolved": "7%"}, "dielectric constant κ": {"bar": "missed, with an error in a change of 37% (45% among films), against a bar of 15% and 90% for predicting no change", "least_change_taken_as_resolved": "57%"}, "Tauc gap": {"bar": "missed, with an error in a change of 23%, against a bar of 9% and 39% for predicting no change", "least_change_taken_as_resolved": "26%"}, "mean bond length": {"bar": "missed, with an error in a change of 2.7% among films, against a bar of 2% and 22% for predicting no change", "least_change_taken_as_resolved": "4%"}, "mean coordination number": {"bar": "missed, with an error in a change of 13% (15% among films), against a bar of 10% and 69% for predicting no change", "least_change_taken_as_resolved": "17%"}}}, "atoms_in_the_cell": {"Bi": 22, "Hf": 5, "O": 66, "Ta": 8, "Zn": 3}, "density_g_per_cm3": 8.6, "youngs_modulus_gpa": 59.105, "mean_coordination": 5.579, "mean_bond_length_angstrom": 2.191, "formation_energy_ev_per_atom": -2.149, "static_dielectric_constant": 27.864, "refractive_index": 2.304, "tauc_gap_ev": 3.551, "bulk_modulus_gpa": 60.859, "shear_modulus_gpa": 22.085, "electronic_dielectric_constant": 5.001, "hse06_gap_between_levels_at_gamma_ev": 3.459, "failures": [], "structure_from_the_learned_potential": {"cubic_cell_side_angstrom": 11.752, "positions_angstrom": {"Bi": [[9.327, 2.289, 4.939], [2.576, 0.785, 1.359], [3.191, 10.228, 10.26], [4.55, 9.592, 2.092], [11.201, 0.832, 7.807], [8.232, 3.707, 2.01], [9.349, 7.32, 7.905], [8.158, 7.609, 2.584], [9.923, 5.658, 10.998], [9.863, 9.209, 5.304], [5.427, 2.246, 2.976], [0.15, 3.282, 2.657], [6.674, 10.871, 4.885], [6.407, 4.309, 9.163], [3.421, 6.113, 8.335], [5.89, 7.363, 11.326], [6.233, 8.594, 7.88], [8.607, 10.369, 10.079], [5.787, 0.768, 11.082], [8.284, 11.606, 2.011], [2.092, 0.244, 4.765], [7.023, 5.038, 5.63]], "Hf": [[3.978, 4.125, 0.59], [0.55, 7.884, 9.394], [1.199, 4.56, 10.501], [2.376, 7.214, 0.538], [0.704, 7.959, 3.138]], "O": [[8.953, 0.77, 7.319], [6.006, 4.109, 2.083], [2.136, 5.176, 0.502], [2.154, 6.48, 10.035], [10.614, 8.25, 10.42], [6.507, 8.405, 1.384], [5.389, 4.695, 11.031], [6.587, 2.261, 9.528], [3.565, 6.545, 4.295], [1.322, 1.635, 3.174], [1.302, 8.671, 11.216], [7.575, 11.076, 0.009], [1.508, 9.64, 8.727], [6.371, 6.177, 3.856], [4.062, 8.327, 11.729], [11.232, 4.116, 11.433], [10.884, 3.009, 7.562], [8.33, 0.271, 4.404], [4.884, 4.065, 5.002], [7.33, 1.723, 1.657], [4.092, 2.902, 7.774], [4.728, 7.58, 9.115], [11.301, 8.315, 7.654], [2.413, 4.677, 6.027], [0.143, 1.67, 0.568], [0.601, 6.015, 3.896], [7.512, 3.136, 7.306], [10.441, 7.664, 3.742], [9.225, 4.647, 5.886], [3.593, 3.886, 2.701], [9.389, 8.512, 1.022], [2.499, 8.23, 2.233], [7.11, 8.659, 9.837], [1.119, 8.435, 5.069], [0.214, 10.741, 6.315], [6.98, 6.689, 7.415], [11.427, 5.933, 9.584], [8.517, 9.184, 7.288], [4.299, 6.121, 1.492], [11.703, 9.613, 2.243], [2.176, 7.414, 7.303], [1.452, 4.202, 8.486], [1.664, 2.295, 6.314], [1.029, 1.316, 9.397], [9.936, 2.322, 2.836], [9.421, 7.132, 5.795], [11.452, 3.725, 4.802], [3.81, 1.491, 5.019], [10.835, 10.732, 11.648], [10.269, 0.592, 9.725], [4.466, 2.094, 0.955], [6.213, 0.721, 6.44], [8.602, 4.687, 9.506], [2.957, 10.269, 6.254], [2.807, 3.296, 10.772], [6.245, 11.203, 2.798], [3.179, 11.278, 3.0], [0.27, 7.195, 1.18], [7.613, 3.26, 4.047], [4.039, 0.473, 9.78], [11.644, 5.666, 6.474], [9.582, 5.174, 3.244], [8.095, 9.245, 3.988], [1.697, 11.315, 11.328], [4.262, 10.968, 0.496], [7.009, 11.51, 9.126]], "Ta": [[3.541, 3.069, 6.036], [10.575, 5.792, 4.71], [11.15, 8.934, 0.541], [0.068, 0.52, 10.937], [0.647, 3.958, 6.771], [4.628, 5.477, 3.298], [1.436, 9.403, 6.765], [7.252, 1.231, 7.848]], "Zn": [[1.97, 6.542, 5.406], [2.946, 2.011, 9.285], [9.259, 3.989, 7.793]]}}, "structure_relaxed_by_dft": {"cubic_cell_side_angstrom": 11.65, "positions_angstrom": {"Bi": [[9.278, 2.251, 4.887], [2.583, 0.752, 1.343], [3.142, 10.107, 10.155], [4.502, 9.428, 2.059], [11.106, 0.795, 7.747], [8.227, 3.676, 1.92], [9.153, 7.231, 7.859], [8.076, 7.517, 2.552], [9.762, 5.711, 10.916], [9.729, 9.165, 5.328], [5.474, 2.198, 2.942], [0.208, 3.277, 2.587], [6.546, 10.756, 4.797], [6.289, 4.256, 8.987], [3.352, 6.003, 8.321], [5.834, 7.232, 11.182], [6.1, 8.586, 7.819], [8.58, 10.241, 9.963], [5.771, 0.706, 11.003], [8.282, 11.465, 1.991], [2.127, 0.273, 4.753], [7.051, 5.018, 5.535]], "Hf": [[3.929, 4.055, 0.585], [0.533, 7.793, 9.253], [1.115, 4.458, 10.458], [2.335, 7.086, 0.535], [0.712, 7.921, 3.126]], "O": [[8.883, 0.747, 7.22], [5.966, 4.099, 1.986], [2.035, 5.049, 0.567], [2.107, 6.36, 10.04], [10.466, 8.136, 10.314], [6.441, 8.298, 1.374], [5.217, 4.727, 10.844], [6.61, 2.232, 9.472], [3.588, 6.547, 4.278], [1.308, 1.583, 3.177], [1.265, 8.576, 11.078], [7.524, 10.924, 0.002], [1.315, 9.696, 8.673], [6.356, 6.165, 3.728], [4.008, 8.244, 11.634], [11.027, 4.114, 11.424], [10.834, 2.962, 7.526], [8.244, 0.262, 4.367], [4.911, 4.101, 4.971], [7.329, 1.707, 1.571], [4.19, 2.929, 7.753], [4.641, 7.54, 9.103], [11.099, 8.288, 7.549], [2.463, 4.675, 6.011], [0.2, 1.731, 0.604], [0.636, 5.947, 3.83], [7.429, 3.111, 7.18], [10.386, 7.618, 3.766], [9.233, 4.55, 5.866], [3.576, 3.825, 2.704], [9.309, 8.477, 0.996], [2.49, 8.17, 2.208], [7.093, 8.531, 9.727], [1.204, 8.332, 5.053], [0.217, 10.661, 6.106], [6.831, 6.644, 7.352], [11.301, 5.847, 9.484], [8.343, 9.122, 7.215], [4.195, 6.071, 1.451], [11.624, 9.573, 2.215], [2.015, 7.383, 7.458], [1.486, 4.193, 8.431], [1.75, 2.286, 6.298], [1.011, 1.369, 9.343], [9.88, 2.305, 2.772], [9.246, 7.029, 5.731], [11.423, 3.679, 4.793], [3.885, 1.528, 4.943], [10.686, 10.679, 11.539], [10.134, 0.663, 9.662], [4.475, 2.047, 0.932], [6.114, 0.682, 6.39], [8.473, 4.698, 9.409], [2.98, 10.183, 6.327], [2.749, 3.214, 10.712], [6.198, 11.159, 2.706], [3.177, 11.139, 2.995], [0.258, 7.128, 1.19], [7.56, 3.24, 3.982], [4.019, 0.435, 9.647], [11.605, 5.667, 6.425], [9.512, 5.117, 3.23], [7.987, 9.179, 3.926], [1.64, 11.207, 11.246], [4.199, 10.843, 0.461], [6.925, 11.35, 9.017]], "Ta": [[3.608, 3.066, 6.004], [10.51, 5.754, 4.682], [11.073, 8.882, 0.518], [0.048, 0.577, 10.867], [0.67, 3.928, 6.692], [4.603, 5.44, 3.256], [1.409, 9.356, 6.732], [7.176, 1.194, 7.778]], "Zn": [[1.973, 6.491, 5.364], [2.956, 1.98, 9.202], [9.188, 3.913, 7.776]]}}, "run_times": ["r²SCAN response to a field in our DFT code, 8 runs (96 to 104 atoms): 37 to 59 s each on one H100.", "r²SCAN+rVV10 relaxation in our DFT code, 4 runs (96 to 104 atoms): 86 to 168 s each on 8 vCPUs (AMD EPYC, Intel Xeon).", "r²SCAN+rVV10 force constants in our DFT code, along moves proposed by the learned potential PET-MAD-S 1.6, 4 runs (96 to 104 atoms): 199 to 1,190 s each on 8 vCPUs (AMD EPYC, Intel Xeon)."]}